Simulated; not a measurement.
{"formula": "Cs2CdGeS4", "space_group": "Fddd", "property": "orbital make-up of the electronic states", "method": {"name": "r²SCAN+rVV10, with Löwdin's projections of the states", "program": "our DFT code", "known_error": "In our tests on 61 crystals, our DFT code and VASP agreed within 0.05 eV on a centre and 1 point on a share nine times in ten, but another choice of orbitals often changes a share by 10 to 60% of itself, and typically moves a centre by 0.1 eV, or by 0.3 for an early metal's d and 0.7 for a metal's p."}, "notes": ["Our DFT code projects the states on free atoms' orbitals, made orthogonal by Löwdin's method, and our own script averages over energy, so counts and shares are approximate.", "A shell's centre is the mean energy of the middle 80% of its filled states, over all its element's atoms, and its marks are the means around their 10% and 90% points. Its count includes its share of the bonds, so a formally empty shell has one too.", "In our tests against measurement (in arXiv:1505.05245 and arXiv:2007.11150), r²SCAN put the d states of Zn and Cd 1.6 to 3.2 eV too high.", "Energies are from the valence-band top, and states are counted down to −17 eV. A shell may have gaps between its marks, so its centre is a mean and needn't be a level. Weight in a distant band can pull a mark far out, and the centre too.", "The shares of the highest filled and the lowest empty state are means over any states that are degenerate with them. Those within 0.3 eV can differ, since a flatter band nearby can outweigh that state.", "The rest of the states lies in shells that aren't named, such as most elements' outer s, or in no orbital, as between the atoms. Most metals' empty p shells aren't projected on, so their neighbours' counts and shares take in part of that weight.", "The empty d shell of Cs isn't projected on, so the other atoms' shares take in part of that weight.", "These states are calculated without spin–orbit coupling, which would split Cs 5p.", "The remaining notes are on the crystal's structure and ground state.", "The gap in r²SCAN+rVV10 is typically 20 to 30% too narrow, by our tests."], "values": {"filled_shells": {"Cs 5p": {"electrons_per_atom": 6.0, "centre_eV": -7.89, "lower_mark_eV": -8.2, "upper_mark_eV": -7.6}, "Cd 4d": {"electrons_per_atom": 10.0, "centre_eV": -7.6, "lower_mark_eV": -8.0, "upper_mark_eV": -7.1}, "Ge 4s": {"electrons_per_atom": 1.2, "centre_eV": -9.61, "lower_mark_eV": -13.6, "upper_mark_eV": -6.3}, "Ge 4p": {"electrons_per_atom": 2.2, "centre_eV": null, "lower_mark_eV": null, "upper_mark_eV": -2.9}, "S 3p": {"electrons_per_atom": 4.9, "centre_eV": -1.61, "lower_mark_eV": -4.4, "upper_mark_eV": -0.3}}, "shares_within_0.3_eV_of_the_valence_band_top_percent": {"S 3p": 95, "Cd 4d": 2, "the rest": 3}, "shares_within_0.3_eV_of_the_conduction_band_bottom_percent": {"S 3p": 43, "Ge 4s": 28, "the rest": 29}, "shares_of_the_highest_filled_state_percent": {"S 3p": 95, "Cd 4d": 3, "Ge 4p": 1, "the rest": 2}, "shares_of_the_lowest_empty_state_percent": {"S 3p": 45, "Ge 4s": 26, "the rest": 28}}, "structure": {"origin_choice": 2, "cell": {"a": 6.219, "b": 13.384, "c": 24.472}, "sites": [["Cs", "16g", 0.125, 0.125, 0.3019], ["Cd", "8a", 0.125, 0.125, 0.125], ["Ge", "8b", 0.125, 0.125, 0.625], ["S", "32h", 0.0885, 0.2796, 0.8235]], "relaxed_in": "r²SCAN+rVV10", "starting_structure": "a calculated one from the Alexandria database"}, "ground_state": {"method": "r²SCAN+rVV10", "program": "our DFT code", "energy_above_hull_meV_per_atom": 43, "magnetic_order": "none"}, "notes_on_the_results": {"notes": ["Part of Ge 4p lies far down, among the s bands, which pull its lower mark down to −12.0 eV, and can pull its centre too, which comes out at −6.10 eV, so neither is given as a value.", "The highest energy at which Cs 5p holds most of the states is −7.71 eV, with no empty range between that and the next filled states."]}, "run_times": {"this_property": ["Our DFT code, r²SCAN+rVV10 single point with density of states (16 atoms, 5×5×5 k-mesh, 10×10×10 k-mesh for the density of states): 75 s on 16 vCPUs (Intel Xeon)."]}}